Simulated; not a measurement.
{"formula": "Zr10C9", "space_group": "C2/c", "property": "plasma frequency and Fermi velocity", "method": {"name": "r²SCAN", "program": "The DFT code and BoltzTraP2 26.3.1", "known_error": "In our tests on 28 metals, its plasma frequencies missed the measured ones by 13% in the median and were mostly too high, most of all in the magnets Fe and FeSn, at 1.7 and 2.6 times the measured."}, "notes": ["BoltzTraP2 interpolated the bands from 825 irreducible k-points. The sums over the Fermi surface are at 300 K, without spin–orbit coupling. The plasma frequency is Drude's, unscreened. All electrons are taken to have one mean free path λ, which isn't calculated. Correlations that make electrons heavier are left out."], "values": {"plasma_frequency_eV": 2.38, "rms_fermi_velocity_1e5_m_per_s": 3.67, "resistivity_times_mean_free_path_1e-16_ohm_m2": 35.6, "lowest_plasma_frequency_eV": 2.06, "highest_plasma_frequency_eV": 2.76, "resistivity_times_mean_free_path_along_best_axis_1e-16_ohm_m2": 27.5, "resistivity_times_mean_free_path_along_worst_axis_1e-16_ohm_m2": 45.8}, "structure": {"cell": {"a": 16.32, "b": 6.682, "c": 11.053, "beta": 119.47}, "sites": [["Zr", "8f", 0.0521, 0.1344, 0.1447], ["Zr", "8f", 0.0526, 0.3842, 0.6485], ["Zr", "8f", 0.149, 0.3722, 0.4474], ["Zr", "8f", 0.156, 0.1229, 0.9563], ["Zr", "8f", 0.2477, 0.1245, 0.7497], ["C", "4e", 0, 0.3764, 0.25], ["C", "8f", 0.098, 0.3737, 0.0512], ["C", "8f", 0.0994, 0.1241, 0.5503], ["C", "8f", 0.1985, 0.1224, 0.35], ["C", "8f", 0.2012, 0.3736, 0.8524]], "relaxed_in": "r²SCAN", "starting_structure": "a calculated one from the Materials Project"}, "ground_state": {"method": "r²SCAN", "program": "dft", "energy_above_hull_meV_per_atom": 0, "magnetic_order": "none"}, "notes_on_the_results": {"notes": ["The plasma frequency is 2.76 eV at 9° from c, 2.27 at 9° from the normal to the bc plane and 2.06 along b, with a root mean square of 2.38. On their own k-mesh, these sums have 0.22 states per eV and atom at the Fermi level.", "The resistivity times λ is 27.5 × 10⁻¹⁶ Ω m² at 14° from c, 38.3 at 14° from the normal to the bc plane and 45.8 along b, with a harmonic mean of 35.6."]}, "run_times": {"this_property": ["r²SCAN single point with band energies, 8 runs (38 atoms, 100 k-points): from 24 s (bands at 55 k-points) to 2.4 min (bands at 413 k-points) on 16 vCPUs (AMD EPYC), summing to 13 min.", "BoltzTraP2, band interpolation and Boltzmann transport, 4 runs (38 atoms, 6 bands): from 3 s (55 irreducible k-points) to 6 s (825 irreducible k-points) on 4 vCPUs (AMD EPYC), summing to 15 s.", "Together these used 3.6 vCPU-hours."]}}